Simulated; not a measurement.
{"formula": "Pd2SeBr2", "space_group": "I4_1/amd", "property": "electric field gradients and quadrupole couplings", "method": {"name": "r²SCAN+rVV10", "program": "dft", "known_error": "In our tests on 74 crystals, 83 quadrupole couplings of various elements lay typically 10% from the measured ones, and within 25% four times in five, though small ones can be far off."}, "notes": ["The gradients are for atoms at rest. Vzz is the tensor's principal value of largest size. A coupling is the size of eQVzz/h, for the isotope's tabulated quadrupole moment Q (Stone, IAEA, INDC(NDS)-0833, 2021)."], "caution": "The crystal's structure or ground state is in some doubt; see the notes after the results.", "values": {"sites": {"Pd": {"Vzz_1e21_V_per_m2": null}, "Se": {"Vzz_1e21_V_per_m2": 7.95, "asymmetry": 0.0}, "Br": {"Vzz_1e21_V_per_m2": -36.6, "asymmetry": 0.04, "Vzz_axis": "at right angles to c", "isotope": "79Br", "quadrupole_coupling_size_MHz": 273, "highest_NQR_line_MHz": 137}}}, "structure": {"origin_choice": 2, "cell": {"a": 7.182, "c": 12.776}, "sites": [["Pd", "8c", 0, 0, 0], ["Se", "4a", 0, 0.75, 0.125], ["Br", "8e", 0, 0.25, 0.1327]], "relaxed_in": "r²SCAN+rVV10", "starting_structure": "a calculated one, made by putting other elements into a structure from the Materials Project or the Crystallography Open Database and relaxing it with the learned potential PET-OMat"}, "ground_state": {"method": "r²SCAN+rVV10", "program": "dft", "energy_above_hull_meV_per_atom": 108, "magnetic_order": "none"}, "notes_on_the_results": {"notes": ["In 10²¹ V/m², Vzz comes out as −11.7 (asymmetry 0.09) at Pd. That isn't given as a value, since it's what is left of large parts that cancel, on which our codes have disagreed.", "Among the atoms of Br, Vzz lies along 2 different directions.", "By Löwdin's projections, Br's p orbital along the axis of Vzz holds 1.98 electrons, and the two across it 1.65 each on average. These counts move charge from anions to cations, so they compare only between sites with like neighbours, and to about 0.03 electron. In our tests such counts followed large changes of a gradient, but not always those of about 10%.", "The remaining notes are on the crystal's structure and ground state.", "In our tests on compounds of Rh, Ir, Pd, Pt or Au with oxygen or a halogen, so narrow a gap in r²SCAN+rVV10 was typically 45 to 65% narrower than HSE06's, which may itself be too wide."]}, "run_times": {"this_property": ["r²SCAN+rVV10 single point with electric field gradients (10 atoms, 147 k-points): 17 s on 4 vCPUs (Intel Xeon).", "r²SCAN+rVV10 single point (10 atoms, 147 k-points): 22 s on 4 vCPUs (Intel Xeon).", "Together these used 2.6 vCPU-minutes."]}}